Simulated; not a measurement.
{"formula": "La8Ga2Sn", "space_group": "C2/m", "property": "electric field gradients and quadrupole couplings", "method": {"name": "r²SCAN", "program": "dft", "known_error": "In our tests on 74 crystals, 83 quadrupole couplings of various elements lay typically 10% from the measured ones, and within 25% four times in five, though small ones can be far off."}, "notes": ["The gradients are for atoms at rest. Vzz is the tensor's principal value of largest size. A coupling is the size of eQVzz/h, for the isotope's tabulated quadrupole moment Q (Stone, IAEA, INDC(NDS)-0833, 2021). A site's number counts its element's sites in the structure's order.", "Spin–orbit coupling is left out, which can move the gradients at and beside Sn. In our tests it moved some heavy elements' by next to nothing, and Bi's in Bi₂Se₃ by over half."], "caution": "Some of these results are doubtful; see the notes after them.", "values": {"sites": {"La1": {"Vzz_1e21_V_per_m2": -12.9, "asymmetry": 0.49, "isotope": "139La", "quadrupole_coupling_size_MHz": 64.4, "highest_NQR_line_MHz": 13.5}, "La2": {"Vzz_1e21_V_per_m2": -16.3, "asymmetry": 0.45, "isotope": "139La", "quadrupole_coupling_size_MHz": 81.3, "highest_NQR_line_MHz": 17.1}, "La3": {"Vzz_1e21_V_per_m2": -12.9, "asymmetry": 0.21, "isotope": "139La", "quadrupole_coupling_size_MHz": 64.1, "highest_NQR_line_MHz": 13.7}, "La4": {"Vzz_1e21_V_per_m2": -15.6, "asymmetry": 0.21, "isotope": "139La", "quadrupole_coupling_size_MHz": 77.8, "highest_NQR_line_MHz": 16.6}, "Ga": {"Vzz_1e21_V_per_m2": 1.92, "asymmetry": 0.66, "Vzz_axis": "along c", "isotope": "69Ga", "quadrupole_coupling_size_MHz": 7.92, "highest_NQR_line_MHz": 4.24}, "Sn": {"Vzz_1e21_V_per_m2": -3.8, "asymmetry": 0.82}}}, "structure": {"cell": {"a": 17.955, "b": 4.939, "c": 8.305, "beta": 111.44}, "sites": [["La", "4i", 0.1119, 0, 0.4415], ["La", "4i", 0.1718, 0, 0.9282], ["La", "4i", 0.338, 0, 0.7453], ["La", "4i", 0.4459, 0, 0.2577], ["Ga", "4i", 0.2828, 0, 0.3212], ["Sn", "2a", 0, 0, 0]], "relaxed_in": "r²SCAN", "starting_structure": "a calculated one from the Alexandria database"}, "ground_state": {"method": "r²SCAN", "program": "dft", "energy_above_hull_meV_per_atom": 46, "magnetic_order": "none"}, "notes_on_the_results": {"notes": ["By Löwdin's projections, Ga's p orbital along the axis of Vzz holds 0.73 electrons, and the two across it 0.79 each on average. These counts move charge from anions to cations, so they compare only between sites with like neighbours, and to about 0.03 electron. In our tests an imbalance of under 0.2 electron followed the gradient poorly.", "At La1, La2, La3, La4 and Sn, a coarser mesh of k-points may change the gradient by up to a quarter, or by 0.04 × 10²¹ V/m² where it is small.", "Where the asymmetry is near 1, Vzz's sign and axis say little."]}, "run_times": {"this_property": ["r²SCAN single point with electric field gradients, 2 runs (11 atoms): 13 s (288 k-points) and 44 s (648 k-points) on 16 vCPUs.", "r²SCAN single point (11 atoms, 288 k-points): 37 s on 16 vCPUs (Intel Xeon).", "Together these used 25 vCPU-minutes."]}}